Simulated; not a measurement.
{"formula": "BiAl2Se4", "space_group": "P4/nnc", "property": "point defect", "of": {"defect": "P on Se's site"}, "method": {"name": "r²SCAN+rVV10 supercell at one k-point, searched from several starting structures in PBEsol, corrected for its size, and set against HSE06's band edges", "program": "VASP 6.6.1, with our DFT code for the band edges and the permittivity, and pydefect 0.10.1 for the correction", "known_error": "Twenty-four acceptors' levels were 0.26 eV from measured ones on average, and mostly too deep, and localised holes were up to 0.8 eV too deep; formation energies were 0.5 eV off for Schottky and Frenkel pairs, nearly all in halides, and a like calculation of neutral oxygen vacancies was 0.8 eV off."}, "notes": ["Charges from +3 to −1 were calculated, in a supercell of 56 atoms whose images lie 11.0 Å apart. There, at one mean-value k-point, away from Γ, VASP relaxed 14 defect structures with PBEsol, and then, with r²SCAN+rVV10, the best at each charge that the defect held. A relaxation stops, often at its first step in the second functional, once it is predicted to gain under 4 meV more in the first or 8 meV in the second, and that gain is counted. One that runs out of steps may have up to 50 meV left. The size correction (after Kumagai and Oba) uses a static permittivity of 8.7 to 17.3 by axis.", "The remaining notes are on the crystal's structure and ground state.", "Without spin–orbit coupling, the gap in r²SCAN+rVV10 of a compound of Pb, Bi or Po can be far wider than the real one, as it is in PbTe and Bi₂Te₃.", "With spin–orbit coupling a gap in r²SCAN+rVV10 is usually too narrow, so it needn't be nearer the real one than the gap without."], "caution": "Some of these results are doubtful; see the notes after them.", "structure": {"origin_choice": 2, "cell": {"a": 7.793, "c": 12.445}, "sites": [["Bi", "4e", 0.25, 0.25, 0.1235], ["Al", "4c", 0.25, 0.75, 0.75], ["Al", "4d", 0.25, 0.75, 0], ["Se", "16k", 0.0785, 0.5893, 0.1253]], "relaxed_in": "r²SCAN+rVV10", "starting_structure": "a calculated one from the Materials Project"}, "values": {"host_band_gap_eV": 3.02, "stable_charges": [1, 0, -1], "further_charges_may_be_stable": true, "transition_levels": [{"charges": "+1/0", "above_valence_band_eV": null, "below_conduction_band_eV": null}, {"charges": "0/-1", "above_valence_band_eV": 0.88, "below_conduction_band_eV": 2.14, "kind": "hole localised at the defect"}], "formation_energy_with_fermi_level_at_valence_band_top_eV": {"+1": 0.87, "0": 1.41, "-1": 2.29}, "formation_energy_with_fermi_level_in_mid_gap_eV": 0.78, "growth_for_these_energies": {"favours_the_defect": "most", "chemical_potentials_from_elements_at_0_K_eV": {"P": 0.0, "Se": -0.77}, "in_equilibrium_with": ["elemental Bi", "elemental P", "solid AlP from the Materials Project"]}, "unpaired_electrons": {"+1": 0, "0": 1, "-1": 0}}, "ground_state": {"method": "r²SCAN+rVV10", "program": "our DFT code", "energy_above_hull_meV_per_atom": 0, "magnetic_order": "none"}, "notes_on_the_results": {"notes": ["Aligned by the mean electrostatic potential, HSE06's valence-band top lies 0.23 eV below r²SCAN+rVV10's, and its conduction-band bottom 0.13 eV above r²SCAN+rVV10's, whose gap is 2.66 eV with the supercell's settings. These values leave out spin–orbit coupling, which narrows the ground state's gap by 0.87 eV. Unless it is said below, a deep level stays put while those edges move, so its depth changes by that edge's shift.", "The level (+1/0) isn't settled, since if the localised hole comes out too deep, it comes out too near the valence band. The crossing (+1/−1) doesn't depend on that, and lies 0.71 eV above the valence-band top. At the level (0/−1) the hole is localised on a single P (one with 2 Al and 1 Bi neighbours). Its energy is taken from the orbital that it empties, in the distorted cell with that orbital filled, since r²SCAN would spread it out, and moves with the valence-band top from r²SCAN to HSE06. In our tests holes that spread this far over their neighbours came out 0.2 to 0.3 eV too deep in a cell of the usual size.", "At a charge of −1, it has 2 Al at 2.32 Å and 1 Bi at 2.69 Å, where Se had 2 Al at 2.40 Å. At a charge of +1, it has 2 Al at 2.36 Å and 1 Bi at 2.62 Å, where Se had 2 Al at 2.40 Å, and 2 Bi atoms have moved 0.7 to 0.9 Å off their sites. At a charge of +3, it has 2 Al at 2.38 to 2.41 Å and 1 Bi at 2.67 Å, where Se had 2 Al at 2.40 Å, and 2 Bi atoms have moved 1.6 to 1.7 Å off their sites. At a charge of 0 the defect has the localised hole. 49% of its orbital is on one P, with 9% on one Bi and 9% on one Se, up to 5.8 Å away. The P's 2 bonds to Al, of 2.32 Å, lengthen by 0.02 Å, and its bond to Bi, of 2.69 Å, lengthens by 0.08 Å. The P moves 0.24 Å relative to those neighbours.", "The following capture's numbers are only for information, and aren't settled, since the carrier is loosely trapped, and in GaN such a one's emission came out 0.8 eV too low. At a charge of 0 the defect can capture an electron from the conduction-band bottom, which frees 2.14 eV. The atoms then move, by 4.9 amu^½ Å in mass-weighted distance, and give 0.52 eV to phonons, so the emission peaks at 1.62 eV. Of that relaxation, 0.14 eV is the correction for the cell's size, mostly for the ions' polarisation beyond it. The motion and its forces are only those within the cell. By the forces that set off that motion, the phonons' mean energy is 27 meV, and so the Huang–Rhys factor is 19. That makes the band 0.28 eV wide at half its height in the cold, and 0.40 eV at 300 K. The two states' parabolas cross 1.3 eV up, which is the classical barrier to capture without light. Any error in HSE06's gap passes into these energies.", "At a charge of +3 at least one starting structure didn't settle, or rearranged the whole cell, and is left out.", "At a charge of +3, but for the move of the valence-band top to HSE06's, holes are bound hardly more deeply than in the perfect crystal, if at all, and may lie on the host. So that charge isn't counted. By this method a hole also traps itself in the perfect crystal, by perhaps 0.26 eV, so no more than the rest of its depth binds it to the defect. Whether a charge more positive than +1 is stable isn't known, since that turns on an energy that this method can't give.", "These numbers aren't settled, and are only for information. With the Fermi level at the valence-band top, the formation energy came out at 0.01 eV at a charge of +3 and 0.60 eV at +2. Counted from the valence-band top, the runs put the level (+3/+1) at 0.43 eV and the level (+1/0) at 0.54 eV.", "With the Fermi level less than 0.73 eV below the conduction-band bottom its energy is below zero, so it would form until it had pushed the Fermi level back.", "The charge 0 is stable by only 0.17 eV, which is within this method's error, so it may not be stable at all. Only the nearest neighbours are listed, so longer bonds may be left out. In such a compound of Bi, HSE06's gap may be too wide as well as too narrow, and the levels' depths err with it. The edges' error also passes into the formation energies of charged states, and of those with a shallow or localised carrier.", "The remaining notes are on the crystal's structure and ground state.", "The ground state's band edges weren't searched for again with spin–orbit coupling, so its gap with that may be too wide."]}, "run_times": {"this_property": ["Our DFT code, r²SCAN single point (28 atoms, 18 k-points): 23 s on 4 vCPUs (AMD EPYC).", "Our DFT code, r²SCAN single point (28 atoms, 75 k-points): 14 s on 16 vCPUs (AMD EPYC).", "Our DFT code, r²SCAN single point with band energies, 6 runs (28 atoms, 18 k-points): from 11 s (bands at 8 k-points) to 19 s (bands at 30 k-points) on 16 vCPUs (AMD EPYC), summing to 1.7 min.", "Our DFT code, r²SCAN single point with band energies (28 atoms, 32 k-points, bands at 4 k-points): 33 s on 4 vCPUs (AMD EPYC).", "Our DFT code, HSE06 single point with band energies (28 atoms, 18 k-points, bands at 5 k-points): 3.6 min on 32 vCPUs (AMD EPYC).", "Our DFT code, r²SCAN DFPT Γ-point phonons, permittivity and Born charges with their ground state (28 atoms, 36 k-points, further k-points of its own for the field's response): 2.7 min on 16 vCPUs (AMD EPYC).", "pydefect, finite-size charge corrections, 44 runs: 2 to 4 s each on 4 vCPUs, summing to 2.1 min.", "Its runs, timed or not, include those on the perfect crystal, and any on an element, but not those behind its hull of competing phases."]}}